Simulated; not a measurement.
{"formula": "CaAg5", "space_group": "F-43m", "property": "orbital make-up of the electronic states", "method": {"name": "r²SCAN, with Löwdin's projections of the states", "program": "our DFT code", "known_error": "In our tests on 61 crystals, our DFT code and VASP agreed within 0.05 eV on a centre and 1 point on a share nine times in ten, but another choice of orbitals often changes a share by 10 to 60% of itself, and typically moves a centre by 0.1 eV, or by 0.3 for an early metal's d and 0.7 for a metal's p."}, "notes": ["Our DFT code projects the states on free atoms' orbitals, made orthogonal by Löwdin's method, and our own script averages over energy, so counts and shares are approximate.", "A shell's centre is the mean energy of the middle 80% of its filled states, over all its element's atoms, and its marks are the means around their 10% and 90% points. Its count includes its share of the bonds, so a formally empty shell has one too.", "Energies are from the Fermi level, and states are counted down to −12 eV. A shell may have gaps between its marks, so its centre is a mean and needn't be a level. Weight in a distant band can pull a mark far out, and the centre too.", "Densities of states are of both spins, and are converged to about 5%, except beside narrow peaks and in dips. Those at the Fermi level are averaged over about 0.1 eV, so beside a steep edge they take in its tail.", "The empty d shell of Ca is projected on for the shares, and not for the counts.", "The d shell of Ca is wide enough to take in part of the neighbours' states, so its weight at the Fermi level can be too high."], "caution": "Some of these results are doubtful; see the notes after them.", "values": {"filled_shells": {"Ag 4d": {"electrons_per_atom": 9.9, "centre_eV": -4.91, "lower_mark_eV": -6.2, "upper_mark_eV": -3.8}}, "states_at_the_fermi_level_per_eV_per_atom": 0.38, "mean_states_per_eV_per_atom_in_ranges_from_the_fermi_level": {"−1.5 to 0 eV": 0.25, "−0.3 to 0 eV": 0.32, "0 to 0.3 eV": 0.4, "0 to 1.5 eV": 0.34}, "shares_at_the_fermi_level_percent": {"Ca 3d": 16, "Ag 4d": 10, "the rest": 73}, "states_at_the_fermi_level_per_eV_per_atom_of_its_element": {"Ca 3d": 0.37, "Ag 4d": 0.046}}, "structure": {"cell": {"a": 7.818}, "sites": [["Ca", "4a", 0, 0, 0], ["Ag", "4c", 0.25, 0.25, 0.25], ["Ag", "16e", 0.6246, 0.6246, 0.6246]], "relaxed_in": "r²SCAN", "starting_structure": "a calculated one from the Open Quantum Materials Database"}, "ground_state": {"method": "r²SCAN", "program": "our DFT code", "energy_above_hull_meV_per_atom": 12, "magnetic_order": "none"}, "notes_on_the_results": {"notes": ["Within 1.5 eV of the Fermi level the density of states, per eV and atom and averaged over about 0.1 eV, is highest (0.49) at +0.50 eV. It stays above half of that from −0.53 to +1.03 eV. Within 1.5 eV of the Fermi level it is lowest (0.082) at the upper end of that range.", "The rest of the states lies in shells that aren't named, such as most elements' outer s, or in no orbital, as between the atoms. At the Fermi level it is so large that the named shells are a poor description. Most metals' empty p shells aren't projected on, so their neighbours' counts and shares take in part of that weight."]}, "run_times": {"this_property": ["Our DFT code, r²SCAN single point with density of states, 2 runs (6 atoms, 8×8×8 k-mesh, 15×15×15 k-mesh for the density of states): 31 to 35 s each on 4 vCPUs (AMD EPYC).", "Of these, the runs added for the analysis of the shells (methods run: r²SCAN) used 2.3 vCPU-minutes.", "Of these, the runs added for the analysis of the Fermi level (methods run: r²SCAN) used 2.1 vCPU-minutes.", "A calculation may also rest on runs that weren't added for it."]}}